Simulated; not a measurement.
{"material": "amorphous Al₀.₆Ge₀.₄O₁.₇ on 4H-SiC", "family": "amorphous insulators on GaN and silicon carbide", "design": {"channel": "4H-SiC", "host": "Al", "guest": "Ge", "share": 0.4, "nitrogen": 0}, "what": "one periodic stack of amorphous Al₀.₆Ge₀.₄O₁.₇ and 4H-SiC(0001), with two interfaces", "formula": "Al24C120Ge16H24O80Si120", "method": "Quenched from the melt with the learned potential PET-MAD, and partly relaxed in r²SCAN with the channel's inner planes held. The barriers use this stack's line-up, HSE06 edges for the channel, and dielectric-dependent PBE0 edges for the vibrating glass. The channel is two mirrored halves, whose backs are capped with hydrogen and face each other across a gap.", "check_against_measurements": {"summary": "Barriers for holes were compared with 18 photoemission values from three groups, mostly of simple oxides on GaN. A change of insulator within one group's values was 0.63 eV off, against 1.03 eV for predicting no change, but among the metal oxides alone it was hardly better than predicting no change. Barriers for electrons failed the same check (1.6 eV off, no better than no change), and oxynitrides, the interface's own dipole and the other properties are unchecked.", "properties": {"barrier for holes": {"bar": "missed, with an error in a change of 0.63 eV, where 0.5 was allowed and predicting no change gives 1.03", "least_change_taken_as_resolved": "0.65 eV"}}, "failed": {"barrier for electrons": "an error in a change of 1.63 eV, against a bar of 0.50 and 1.60 for predicting no change"}}, "known_limit": "Against 12 measured cases on GaN and SiC, ten of this method's conduction edges were within about 0.8 eV, as often high as low. MgO's was about 3 eV too low, and that of an oxide of Al and Ti 1.5 eV too high. So a change in the barrier for electrons between insulators was no better than predicting none.", "caveats": ["By our own rule, a cell is partly crystallised if its cations' strongest Bragg peak is over half a perfect crystal's. Glassy ones have 0.15 to 0.4 of it, and some lie between.", "The hybrid's gaps of these glasses can miss those of real films by about 2 eV either way. Silica's is 9.9 eV against a measured 8.9 (Afanas'ev and Stesmans, 2000), and MgO's barriers on GaN are 2.3 eV for holes and 0.1 for electrons, against a measured 1.2 and 2.8 (Supardan and colleagues, 2019)."], "against_photoemission": "This very pair wasn't compared. In the check's Al₂O₃ on 4H-SiC, the insulator's conduction edge over the channel's valence edge is 0.82 eV below one group's measured value, and the barrier for holes is 0.71 eV above one group's measured value. This design may miss by another amount.", "quench_ps": 13.8, "partly_crystallised": false, "strongest_bragg_peak_of_the_cations": 0.234, "barriers_ev": {"electrons": 0.606, "holes": 3.03}, "r2scan_gap_at_one_k_point_ev": 2.792, "largest_force_left_ev_angstrom": 0.137, "structure_from_learned_potential": {"lattice_angstrom": [[9.228, 5.328, 0.0], [-9.228, 5.328, 0.0], [0.0, 0.0, 44.664]], "sites_fractional": [["Si", 0.9948, 0.496, 0.6136], ["Si", 0.1658, 0.8364, 0.6127], ["Si", 0.9986, 0.0009, 0.6129], ["Si", 0.1652, 0.3346, 0.6141], ["Si", 0.3308, 0.6687, 0.6131], ["Si", 0.3314, 0.1682, 0.6137], ["Si", 0.4997, 0.5002, 0.6139], ["Si", 0.6637, 0.8321, 0.6136], ["Si", 0.4942, 0.0015, 0.6152], ["Si", 0.6657, 0.3372, 0.6141], ["Si", 0.8369, 0.6713, 0.6133], ["Si", 0.8294, 0.1638, 0.6141], ["C", 0.1631, 0.6667, 0.6002], ["C", 0.3306, 0.0018, 0.5992], ["C", 0.1654, 0.168, 0.5997], ["C", 0.3337, 0.5022, 0.5999], ["C", 0.4982, 0.8358, 0.5999], ["C", 0.498, 0.3341, 0.5999], ["C", 0.6665, 0.6661, 0.5998], ["C", 0.8309, 0.9988, 0.5997], ["C", 0.6639, 0.1679, 0.6006], ["C", 0.8319, 0.502, 0.5993], ["C", 0.0006, 0.8357, 0.5986], ["C", 0.9971, 0.3311, 0.5996], ["Si", 0.1659, 0.6666, 0.5574], ["Si", 0.3329, 0.0004, 0.5572], ["Si", 0.1664, 0.1668, 0.5574], ["Si", 0.3336, 0.5004, 0.5575], ["Si", 0.4998, 0.8341, 0.5576], ["Si", 0.4997, 0.3335, 0.5574], ["Si", 0.6665, 0.6662, 0.5574], ["Si", 0.8329, 0.9999, 0.5573], ["Si", 0.6661, 0.1668, 0.5579], ["Si", 0.8329, 0.5002, 0.5573], ["Si", 0.0002, 0.8337, 0.5568], ["Si", 0.9992, 0.3326, 0.5575], ["C", 0.1667, 0.5, 0.5432], ["C", 0.3333, 0.8333, 0.5432], ["C", 0.1667, 1.0, 0.5432], ["C", 0.3333, 0.3333, 0.5432], ["C", 0.5, 0.6667, 0.5432], ["C", 0.5, 0.1667, 0.5432], ["C", 0.6667, 0.5, 0.5432], ["C", 0.8333, 0.8333, 0.5432], ["C", 0.6667, 1.0, 0.5432], ["C", 0.8333, 0.3333, 0.5432], ["C", 0.0, 0.6667, 0.5432], ["C", 0.0, 0.1667, 0.5432], ["Si", 0.1667, 0.5, 0.5008], ["Si", 0.3333, 0.8333, 0.5008], ["Si", 0.1667, 1.0, 0.5008], ["Si", 0.3333, 0.3333, 0.5008], ["Si", 0.5, 0.6667, 0.5008], ["Si", 0.5, 0.1667, 0.5008], ["Si", 0.6667, 0.5, 0.5008], ["Si", 0.8333, 0.8333, 0.5008], ["Si", 0.6667, 1.0, 0.5008], ["Si", 0.8333, 0.3333, 0.5008], ["Si", 0.0, 0.6667, 0.5008], ["Si", 0.0, 0.1667, 0.5008], ["C", 0.1667, 0.6667, 0.4867], ["C", 0.3333, 0.0, 0.4867], ["C", 0.1667, 0.1667, 0.4867], ["C", 0.3333, 0.5, 0.4867], ["C", 0.5, 0.8333, 0.4867], ["C", 0.5, 0.3333, 0.4867], ["C", 0.6667, 0.6667, 0.4867], ["C", 0.8333, 0.0, 0.4867], ["C", 0.6667, 0.1667, 0.4867], ["C", 0.8333, 0.5, 0.4867], ["C", 0.0, 0.8333, 0.4867], ["C", 0.0, 0.3333, 0.4867], ["Si", 0.1667, 0.6667, 0.4444], ["Si", 0.3333, 0.0, 0.4444], ["Si", 0.1667, 0.1667, 0.4444], ["Si", 0.3333, 0.5, 0.4444], ["Si", 0.5, 0.8333, 0.4444], ["Si", 0.5, 0.3333, 0.4444], ["Si", 0.6667, 0.6667, 0.4444], ["Si", 0.8333, 0.0, 0.4444], ["Si", 0.6667, 0.1667, 0.4444], ["Si", 0.8333, 0.5, 0.4444], ["Si", 0.0, 0.8333, 0.4444], ["Si", 0.0, 0.3333, 0.4444], ["C", 1.0, 0.5, 0.4305], ["C", 0.1667, 0.8333, 0.4305], ["C", 0.0, 0.0, 0.4305], ["C", 0.1667, 0.3333, 0.4305], ["C", 0.3333, 0.6667, 0.4305], ["C", 0.3333, 0.1667, 0.4305], ["C", 0.5, 0.5, 0.4305], ["C", 0.6667, 0.8333, 0.4305], ["C", 0.5, 1.0, 0.4305], ["C", 0.6667, 0.3333, 0.4305], ["C", 0.8333, 0.6667, 0.4305], ["C", 0.8333, 0.1667, 0.4305], ["Si", 1.0, 0.5, 0.3881], ["Si", 0.1667, 0.8333, 0.3881], ["Si", 0.0, 0.0, 0.3881], ["Si", 0.1667, 0.3333, 0.3881], ["Si", 0.3333, 0.6667, 0.3881], ["Si", 0.3333, 0.1667, 0.3881], ["Si", 0.5, 0.5, 0.3881], ["Si", 0.6667, 0.8333, 0.3881], ["Si", 0.5, 1.0, 0.3881], ["Si", 0.6667, 0.3333, 0.3881], ["Si", 0.8333, 0.6667, 0.3881], ["Si", 0.8333, 0.1667, 0.3881], ["C", 0.1667, 0.6667, 0.374], ["C", 0.3333, 0.0, 0.374], ["C", 0.1667, 0.1667, 0.374], ["C", 0.3333, 0.5, 0.374], ["C", 0.5, 0.8333, 0.374], ["C", 0.5, 0.3333, 0.374], ["C", 0.6667, 0.6667, 0.374], ["C", 0.8333, 0.0, 0.374], ["C", 0.6667, 0.1667, 0.374], ["C", 0.8333, 0.5, 0.374], ["C", 0.0, 0.8333, 0.374], ["C", 0.0, 0.3333, 0.374], ["H", 0.1667, 0.6667, 0.35], ["H", 0.3333, 0.0, 0.35], ["H", 0.1667, 0.1667, 0.35], ["H", 0.3333, 0.5, 0.35], ["H", 0.5, 0.8333, 0.35], ["H", 0.5, 0.3333, 0.35], ["H", 0.6667, 0.6667, 0.35], ["H", 0.8333, 0.0, 0.35], ["H", 0.6667, 0.1667, 0.35], ["H", 0.8333, 0.5, 0.35], ["H", 0.0, 0.8333, 0.35], ["H", 0.0, 0.3333, 0.35], ["Si", 0.0002, 0.4999, 0.9981], ["Si", 0.1692, 0.8442, 0.9992], ["Si", 0.9975, 0.0014, 0.9993], ["Si", 0.1665, 0.3368, 0.0003], ["Si", 0.3379, 0.6708, 0.0004], ["Si", 0.3384, 0.1737, 0.9993], ["Si", 0.5008, 0.5012, 0.001], ["Si", 0.6688, 0.8394, 0.001], ["Si", 0.5002, 0.0039, 0.0008], ["Si", 0.6665, 0.3349, 0.0005], ["Si", 0.8365, 0.6733, 0.9985], ["Si", 0.8348, 0.1714, 0.0007], ["C", 0.1684, 0.6717, 0.0119], ["C", 0.3365, 0.0071, 0.0143], ["C", 0.1675, 0.1683, 0.0127], ["C", 0.3344, 0.5025, 0.0144], ["C", 0.5011, 0.8373, 0.0147], ["C", 0.502, 0.3371, 0.0147], ["C", 0.6672, 0.67, 0.0133], ["C", 0.8352, 0.0043, 0.0143], ["C", 0.668, 0.1695, 0.0145], ["C", 0.8345, 0.5036, 0.0128], ["C", 0.0007, 0.8378, 0.0142], ["C", 0.0008, 0.3355, 0.0146], ["Si", 0.1666, 0.6675, 0.0554], ["Si", 0.3338, 0.0014, 0.0563], ["Si", 0.1666, 0.1664, 0.0558], ["Si", 0.3334, 0.5004, 0.0566], ["Si", 0.4999, 0.8339, 0.0567], ["Si", 0.5002, 0.3337, 0.0567], ["Si", 0.6669, 0.6671, 0.0561], ["Si", 0.834, 0.0008, 0.0565], ["Si", 0.667, 0.1672, 0.0566], ["Si", 0.8338, 0.5009, 0.0556], ["Si", 0.0001, 0.834, 0.0561], ["Si", 0.0, 0.3338, 0.0564], ["C", 0.1667, 0.5, 0.0703], ["C", 0.3333, 0.8333, 0.0703], ["C", 0.1667, 1.0, 0.0703], ["C", 0.3333, 0.3333, 0.0703], ["C", 0.5, 0.6667, 0.0703], ["C", 0.5, 0.1667, 0.0703], ["C", 0.6667, 0.5, 0.0703], ["C", 0.8333, 0.8333, 0.0703], ["C", 0.6667, 1.0, 0.0703], ["C", 0.8333, 0.3333, 0.0703], ["C", 0.0, 0.6667, 0.0703], ["C", 0.0, 0.1667, 0.0703], ["Si", 0.1667, 0.5, 0.1127], ["Si", 0.3333, 0.8333, 0.1127], ["Si", 0.1667, 1.0, 0.1127], ["Si", 0.3333, 0.3333, 0.1127], ["Si", 0.5, 0.6667, 0.1127], ["Si", 0.5, 0.1667, 0.1127], ["Si", 0.6667, 0.5, 0.1127], ["Si", 0.8333, 0.8333, 0.1127], ["Si", 0.6667, 1.0, 0.1127], ["Si", 0.8333, 0.3333, 0.1127], ["Si", 0.0, 0.6667, 0.1127], ["Si", 0.0, 0.1667, 0.1127], ["C", 0.1667, 0.6667, 0.1269], ["C", 0.3333, 0.0, 0.1269], ["C", 0.1667, 0.1667, 0.1269], ["C", 0.3333, 0.5, 0.1269], ["C", 0.5, 0.8333, 0.1269], ["C", 0.5, 0.3333, 0.1269], ["C", 0.6667, 0.6667, 0.1269], ["C", 0.8333, 0.0, 0.1269], ["C", 0.6667, 0.1667, 0.1269], ["C", 0.8333, 0.5, 0.1269], ["C", 0.0, 0.8333, 0.1269], ["C", 0.0, 0.3333, 0.1269], ["Si", 0.1667, 0.6667, 0.1691], ["Si", 0.3333, 0.0, 0.1691], ["Si", 0.1667, 0.1667, 0.1691], ["Si", 0.3333, 0.5, 0.1691], ["Si", 0.5, 0.8333, 0.1691], ["Si", 0.5, 0.3333, 0.1691], ["Si", 0.6667, 0.6667, 0.1691], ["Si", 0.8333, 0.0, 0.1691], ["Si", 0.6667, 0.1667, 0.1691], ["Si", 0.8333, 0.5, 0.1691], ["Si", 0.0, 0.8333, 0.1691], ["Si", 0.0, 0.3333, 0.1691], ["C", 1.0, 0.5, 0.1831], ["C", 0.1667, 0.8333, 0.1831], ["C", 0.0, 0.0, 0.1831], ["C", 0.1667, 0.3333, 0.1831], ["C", 0.3333, 0.6667, 0.1831], ["C", 0.3333, 0.1667, 0.1831], ["C", 0.5, 0.5, 0.1831], ["C", 0.6667, 0.8333, 0.1831], ["C", 0.5, 1.0, 0.1831], ["C", 0.6667, 0.3333, 0.1831], ["C", 0.8333, 0.6667, 0.1831], ["C", 0.8333, 0.1667, 0.1831], ["Si", 1.0, 0.5, 0.2255], ["Si", 0.1667, 0.8333, 0.2255], ["Si", 0.0, 0.0, 0.2255], ["Si", 0.1667, 0.3333, 0.2255], ["Si", 0.3333, 0.6667, 0.2255], ["Si", 0.3333, 0.1667, 0.2255], ["Si", 0.5, 0.5, 0.2255], ["Si", 0.6667, 0.8333, 0.2255], ["Si", 0.5, 1.0, 0.2255], ["Si", 0.6667, 0.3333, 0.2255], ["Si", 0.8333, 0.6667, 0.2255], ["Si", 0.8333, 0.1667, 0.2255], ["C", 0.1667, 0.6667, 0.2396], ["C", 0.3333, 0.0, 0.2396], ["C", 0.1667, 0.1667, 0.2396], ["C", 0.3333, 0.5, 0.2396], ["C", 0.5, 0.8333, 0.2396], ["C", 0.5, 0.3333, 0.2396], ["C", 0.6667, 0.6667, 0.2396], ["C", 0.8333, 0.0, 0.2396], ["C", 0.6667, 0.1667, 0.2396], ["C", 0.8333, 0.5, 0.2396], ["C", 0.0, 0.8333, 0.2396], ["C", 0.0, 0.3333, 0.2396], ["H", 0.1667, 0.6667, 0.2636], ["H", 0.3333, 0.0, 0.2636], ["H", 0.1667, 0.1667, 0.2636], ["H", 0.3333, 0.5, 0.2636], ["H", 0.5, 0.8333, 0.2636], ["H", 0.5, 0.3333, 0.2636], ["H", 0.6667, 0.6667, 0.2636], ["H", 0.8333, 0.0, 0.2636], ["H", 0.6667, 0.1667, 0.2636], ["H", 0.8333, 0.5, 0.2636], ["H", 0.0, 0.8333, 0.2636], ["H", 0.0, 0.3333, 0.2636], ["O", 0.817, 0.15, 0.6503], ["O", 0.9844, 0.0173, 0.75], ["O", 0.6624, 0.7619, 0.7928], ["Al", 0.5585, 0.6699, 0.6721], ["O", 0.1902, 0.1121, 0.9134], ["O", 0.967, 0.7198, 0.8614], ["Ge", 0.0034, 0.8519, 0.6692], ["Al", 0.9951, 0.3561, 0.9353], ["O", 0.9014, 0.8075, 0.7046], ["Al", 0.4482, 0.5209, 0.7233], ["Ge", 0.8164, 0.1268, 0.6891], ["O", 0.8425, 0.6936, 0.9631], ["Al", 0.8164, 0.011, 0.9381], ["Al", 0.6076, 0.4713, 0.8476], ["O", 0.3699, 0.6752, 0.9635], ["O", 0.2305, 0.0005, 0.858], ["O", 0.5715, 0.5928, 0.8695], ["Al", 0.2745, 0.6432, 0.8959], ["Ge", 0.0488, 0.9213, 0.7306], ["Ge", 0.0742, 0.1433, 0.8924], ["O", 0.3416, 0.1726, 0.6508], ["O", 0.0787, 0.5654, 0.8327], ["O", 0.5227, 0.0874, 0.8469], ["Al", 0.3207, 0.4937, 0.9429], ["O", 0.3855, 0.4078, 0.915], ["Al", 0.5197, 0.8552, 0.9441], ["O", 0.1772, 0.8804, 0.964], ["O", 0.4479, 0.1607, 0.6977], ["O", 0.6551, 0.8162, 0.6497], ["O", 0.3176, 0.5708, 0.8656], ["O", 0.5538, 0.468, 0.8102], ["Ge", 0.1259, 0.8423, 0.8781], ["O", 0.0848, 0.8218, 0.7558], ["Al", 0.8318, 0.4219, 0.6731], ["O", 0.7239, 0.5376, 0.9134], ["O", 0.8595, 0.692, 0.6502], ["O", 0.2473, 0.7854, 0.8896], ["O", 0.4665, 0.1831, 0.8016], ["O", 0.9861, 0.0417, 0.8598], ["O", 0.8938, 0.5615, 0.6996], ["O", 0.5555, 0.2492, 0.9133], ["O", 0.4673, 0.9982, 0.6508], ["O", 0.5457, 0.0704, 0.7408], ["O", 0.6413, 0.3101, 0.964], ["O", 0.7906, 0.3004, 0.807], ["Ge", 0.4835, 0.3333, 0.9382], ["Ge", 0.2754, 0.6602, 0.6871], ["Al", 0.9235, 0.5761, 0.8373], ["O", 0.3359, 0.3683, 0.6998], ["O", 0.2767, 0.4581, 0.8109], ["O", 0.8309, 0.1711, 0.9634], ["Ge", 0.6607, 0.6047, 0.7839], ["O", 0.9802, 0.4824, 0.6496], ["Al", 0.4573, 0.3207, 0.6777], ["O", 0.346, 0.1868, 0.962], ["O", 0.6286, 0.6385, 0.7055], ["O", 0.6148, 0.9958, 0.8043], ["O", 0.9979, 0.9919, 0.6497], ["O", 0.4839, 0.4836, 0.9636], ["O", 0.1586, 0.9691, 0.697], ["O", 0.4437, 0.3211, 0.8596], ["Al", 0.9528, 0.6616, 0.7721], ["Al", 0.6639, 0.1768, 0.9376], ["O", 0.2215, 0.2949, 0.76], ["O", 0.7867, 0.6323, 0.7528], ["Ge", 0.6082, 0.2379, 0.7213], ["O", 0.9857, 0.0, 0.9615], ["O", 0.144, 0.4944, 0.6997], ["O", 0.5036, 0.999, 0.9638], ["O", 0.332, 0.6709, 0.6498], ["Al", 0.1251, 0.9774, 0.9408], ["O", 0.6696, 0.3568, 0.6508], ["Ge", 0.8607, 0.3506, 0.7697], ["O", 0.6559, 0.0118, 0.9226], ["Ge", 0.0386, 0.1875, 0.7663], ["O", 0.4295, 0.6558, 0.7005], ["O", 0.9943, 0.478, 0.9627], ["O", 0.4875, 0.5029, 0.7606], ["Ge", 0.7648, 0.5969, 0.7133], ["O", 0.6743, 0.9615, 0.7029], ["O", 0.1649, 0.8522, 0.6508], ["Al", 0.5339, 0.816, 0.7886], ["O", 0.6733, 0.8619, 0.9643], ["O", 0.8464, 0.6239, 0.8052], ["O", 0.9863, 0.1667, 0.8048], ["O", 0.7054, 0.34, 0.7531], ["O", 0.257, 0.198, 0.8156], ["Ge", 0.5116, 0.9111, 0.7234], ["O", 0.4728, 0.7891, 0.752], ["Al", 0.2494, 0.5839, 0.829], ["Ge", 0.616, 0.7593, 0.8875], ["O", 0.1761, 0.4913, 0.9189], ["O", 0.9965, 0.5278, 0.7677], ["O", 0.4627, 0.7206, 0.9129], ["O", 0.9118, 0.2348, 0.7532], ["O", 0.3416, 0.8453, 0.7002], ["Al", 0.7318, 0.3956, 0.8974], ["O", 0.1765, 0.2943, 0.8673], ["O", 0.7636, 0.2614, 0.6976], ["O", 0.171, 0.3374, 0.6497], ["O", 0.753, 0.4433, 0.8577], ["O", 0.8253, 0.3211, 0.9161], ["Al", 0.3743, 0.1468, 0.8385], ["O", 0.5053, 0.5, 0.6519], ["O", 0.7689, 0.8302, 0.9124], ["O", 0.6252, 0.886, 0.8636], ["O", 0.993, 0.1848, 0.6991], ["O", 0.6094, 0.4055, 0.7068], ["O", 0.0287, 0.8347, 0.9136], ["Al", 0.156, 0.3383, 0.6879], ["Ge", 0.6108, 0.1602, 0.8098], ["Al", 0.5176, 0.919, 0.8407], ["O", 0.962, 0.1697, 0.9173], ["Al", 0.8414, 0.7119, 0.9245], ["O", 0.1713, 0.3533, 0.9638], ["Ge", 0.1007, 0.1762, 0.8331], ["Al", 0.3509, 0.3747, 0.7904], ["O", 0.3981, 0.7631, 0.8185], ["Al", 0.3686, 0.4316, 0.8744], ["Al", 0.3337, 0.0038, 0.6747]]}, "structure_after_r2scan": {"lattice_angstrom": [[9.228, 5.328, 0.0], [-9.228, 5.328, 0.0], [0.0, 0.0, 44.664]], "sites_fractional": [["Si", 0.9948, 0.4924, 0.6134], ["Si", 0.166, 0.8327, 0.6121], ["Si", 0.9986, 0.9974, 0.6131], ["Si", 0.1652, 0.3305, 0.6139], ["Si", 0.3306, 0.6644, 0.6131], ["Si", 0.3316, 0.1641, 0.6133], ["Si", 0.4999, 0.4969, 0.6135], ["Si", 0.6634, 0.8284, 0.6135], ["Si", 0.4941, 0.9966, 0.6148], ["Si", 0.6647, 0.3333, 0.6142], ["Si", 0.8366, 0.6676, 0.6132], ["Si", 0.8301, 0.1608, 0.6139], ["C", 0.1631, 0.6633, 0.6002], ["C", 0.331, 0.9984, 0.5989], ["C", 0.1653, 0.1642, 0.5997], ["C", 0.3333, 0.4987, 0.5999], ["C", 0.498, 0.832, 0.5999], ["C", 0.498, 0.3309, 0.5998], ["C", 0.6667, 0.6634, 0.5996], ["C", 0.831, 0.9959, 0.5999], ["C", 0.6641, 0.1649, 0.6008], ["C", 0.8312, 0.4985, 0.5995], ["C", 0.0004, 0.8327, 0.5986], ["C", 0.9976, 0.3282, 0.5995], ["Si", 0.166, 0.666, 0.5573], ["Si", 0.3329, 0.9998, 0.557], ["Si", 0.1663, 0.166, 0.5574], ["Si", 0.3336, 0.4998, 0.5575], ["Si", 0.4998, 0.8333, 0.5575], ["Si", 0.4998, 0.3329, 0.5573], ["Si", 0.6666, 0.6657, 0.5573], ["Si", 0.8329, 0.9994, 0.5574], ["Si", 0.6661, 0.1663, 0.5579], ["Si", 0.8326, 0.4995, 0.5573], ["Si", 0.0002, 0.8333, 0.5568], ["Si", 0.9993, 0.3319, 0.5574], ["C", 0.1667, 0.5, 0.5432], ["C", 0.3333, 0.8333, 0.5432], ["C", 0.1667, 1.0, 0.5432], ["C", 0.3333, 0.3333, 0.5432], ["C", 0.5, 0.6667, 0.5432], ["C", 0.5, 0.1667, 0.5432], ["C", 0.6667, 0.5, 0.5432], ["C", 0.8333, 0.8333, 0.5432], ["C", 0.6667, 1.0, 0.5432], ["C", 0.8333, 0.3333, 0.5432], ["C", 0.0, 0.6667, 0.5432], ["C", 0.0, 0.1667, 0.5432], ["Si", 0.1667, 0.5, 0.5008], ["Si", 0.3333, 0.8333, 0.5008], ["Si", 0.1667, 1.0, 0.5008], ["Si", 0.3333, 0.3333, 0.5008], ["Si", 0.5, 0.6667, 0.5008], ["Si", 0.5, 0.1667, 0.5008], ["Si", 0.6667, 0.5, 0.5008], ["Si", 0.8333, 0.8333, 0.5008], ["Si", 0.6667, 1.0, 0.5008], ["Si", 0.8333, 0.3333, 0.5008], ["Si", 0.0, 0.6667, 0.5008], ["Si", 0.0, 0.1667, 0.5008], ["C", 0.1667, 0.6667, 0.4867], ["C", 0.3333, 0.0, 0.4867], ["C", 0.1667, 0.1667, 0.4867], ["C", 0.3333, 0.5, 0.4867], ["C", 0.5, 0.8333, 0.4867], ["C", 0.5, 0.3333, 0.4867], ["C", 0.6667, 0.6667, 0.4867], ["C", 0.8333, 0.0, 0.4867], ["C", 0.6667, 0.1667, 0.4867], ["C", 0.8333, 0.5, 0.4867], ["C", 0.0, 0.8333, 0.4867], ["C", 0.0, 0.3333, 0.4867], ["Si", 0.1667, 0.6667, 0.4444], ["Si", 0.3333, 0.0, 0.4444], ["Si", 0.1667, 0.1667, 0.4444], ["Si", 0.3333, 0.5, 0.4444], ["Si", 0.5, 0.8333, 0.4444], ["Si", 0.5, 0.3333, 0.4444], ["Si", 0.6667, 0.6667, 0.4444], ["Si", 0.8333, 0.0, 0.4444], ["Si", 0.6667, 0.1667, 0.4444], ["Si", 0.8333, 0.5, 0.4444], ["Si", 0.0, 0.8333, 0.4444], ["Si", 0.0, 0.3333, 0.4444], ["C", 1.0, 0.5, 0.4305], ["C", 0.1667, 0.8333, 0.4305], ["C", 0.0, 0.0, 0.4305], ["C", 0.1667, 0.3333, 0.4305], ["C", 0.3333, 0.6667, 0.4305], ["C", 0.3333, 0.1667, 0.4305], ["C", 0.5, 0.5, 0.4305], ["C", 0.6667, 0.8333, 0.4305], ["C", 0.5, 1.0, 0.4305], ["C", 0.6667, 0.3333, 0.4305], ["C", 0.8333, 0.6667, 0.4305], ["C", 0.8333, 0.1667, 0.4305], ["Si", 1.0, 0.5, 0.3881], ["Si", 0.1667, 0.8333, 0.3881], ["Si", 0.0, 0.0, 0.3881], ["Si", 0.1667, 0.3333, 0.3881], ["Si", 0.3333, 0.6667, 0.3881], ["Si", 0.3333, 0.1667, 0.3881], ["Si", 0.5, 0.5, 0.3881], ["Si", 0.6667, 0.8333, 0.3881], ["Si", 0.5, 1.0, 0.3881], ["Si", 0.6667, 0.3333, 0.3881], ["Si", 0.8333, 0.6667, 0.3881], ["Si", 0.8333, 0.1667, 0.3881], ["C", 0.1667, 0.6667, 0.374], ["C", 0.3333, 0.0, 0.374], ["C", 0.1667, 0.1667, 0.374], ["C", 0.3333, 0.5, 0.374], ["C", 0.5, 0.8333, 0.374], ["C", 0.5, 0.3333, 0.374], ["C", 0.6667, 0.6667, 0.374], ["C", 0.8333, 0.0, 0.374], ["C", 0.6667, 0.1667, 0.374], ["C", 0.8333, 0.5, 0.374], ["C", 0.0, 0.8333, 0.374], ["C", 0.0, 0.3333, 0.374], ["H", 0.1667, 0.6667, 0.35], ["H", 0.3333, 0.0, 0.35], ["H", 0.1667, 0.1667, 0.35], ["H", 0.3333, 0.5, 0.35], ["H", 0.5, 0.8333, 0.35], ["H", 0.5, 0.3333, 0.35], ["H", 0.6667, 0.6667, 0.35], ["H", 0.8333, 0.0, 0.35], ["H", 0.6667, 0.1667, 0.35], ["H", 0.8333, 0.5, 0.35], ["H", 0.0, 0.8333, 0.35], ["H", 0.0, 0.3333, 0.35], ["Si", 0.9995, 0.4969, 0.9981], ["Si", 0.169, 0.8401, 0.9994], ["Si", 0.9969, 0.9977, 0.9995], ["Si", 0.1652, 0.3333, 0.0006], ["Si", 0.3372, 0.6676, 0.0002], ["Si", 0.3377, 0.1704, 0.9994], ["Si", 0.5002, 0.4985, 0.0011], ["Si", 0.6684, 0.8356, 0.0012], ["Si", 0.5002, 0.0009, 0.0006], ["Si", 0.6658, 0.3327, 0.0008], ["Si", 0.836, 0.6695, 0.9988], ["Si", 0.8343, 0.1682, 0.001], ["C", 0.1679, 0.6686, 0.0118], ["C", 0.3365, 0.004, 0.0142], ["C", 0.1667, 0.1655, 0.0127], ["C", 0.3336, 0.4997, 0.0144], ["C", 0.5008, 0.8345, 0.0146], ["C", 0.5014, 0.3346, 0.0148], ["C", 0.667, 0.6672, 0.0134], ["C", 0.8346, 0.0014, 0.0143], ["C", 0.6676, 0.1672, 0.0143], ["C", 0.8341, 0.5009, 0.0128], ["C", 0.0003, 0.8345, 0.0142], ["C", 0.0001, 0.3329, 0.0147], ["Si", 0.1666, 0.6669, 0.0554], ["Si", 0.3339, 0.0009, 0.0563], ["Si", 0.1665, 0.1658, 0.0559], ["Si", 0.3332, 0.4999, 0.0565], ["Si", 0.4997, 0.8334, 0.0566], ["Si", 0.5, 0.3332, 0.0567], ["Si", 0.6667, 0.6665, 0.0561], ["Si", 0.834, 0.0003, 0.0566], ["Si", 0.6668, 0.1667, 0.0565], ["Si", 0.8337, 0.5003, 0.0557], ["Si", 1.0, 0.8335, 0.0561], ["Si", 0.9998, 0.3332, 0.0565], ["C", 0.1667, 0.5, 0.0703], ["C", 0.3333, 0.8333, 0.0703], ["C", 0.1667, 1.0, 0.0703], ["C", 0.3333, 0.3333, 0.0703], ["C", 0.5, 0.6667, 0.0703], ["C", 0.5, 0.1667, 0.0703], ["C", 0.6667, 0.5, 0.0703], ["C", 0.8333, 0.8333, 0.0703], ["C", 0.6667, 1.0, 0.0703], ["C", 0.8333, 0.3333, 0.0703], ["C", 0.0, 0.6667, 0.0703], ["C", 0.0, 0.1667, 0.0703], ["Si", 0.1667, 0.5, 0.1127], ["Si", 0.3333, 0.8333, 0.1127], ["Si", 0.1667, 1.0, 0.1127], ["Si", 0.3333, 0.3333, 0.1127], ["Si", 0.5, 0.6667, 0.1127], ["Si", 0.5, 0.1667, 0.1127], ["Si", 0.6667, 0.5, 0.1127], ["Si", 0.8333, 0.8333, 0.1127], ["Si", 0.6667, 1.0, 0.1127], ["Si", 0.8333, 0.3333, 0.1127], ["Si", 0.0, 0.6667, 0.1127], ["Si", 0.0, 0.1667, 0.1127], ["C", 0.1667, 0.6667, 0.1269], ["C", 0.3333, 0.0, 0.1269], ["C", 0.1667, 0.1667, 0.1269], ["C", 0.3333, 0.5, 0.1269], ["C", 0.5, 0.8333, 0.1269], ["C", 0.5, 0.3333, 0.1269], ["C", 0.6667, 0.6667, 0.1269], ["C", 0.8333, 0.0, 0.1269], ["C", 0.6667, 0.1667, 0.1269], ["C", 0.8333, 0.5, 0.1269], ["C", 0.0, 0.8333, 0.1269], ["C", 0.0, 0.3333, 0.1269], ["Si", 0.1667, 0.6667, 0.1691], ["Si", 0.3333, 0.0, 0.1691], ["Si", 0.1667, 0.1667, 0.1691], ["Si", 0.3333, 0.5, 0.1691], ["Si", 0.5, 0.8333, 0.1691], ["Si", 0.5, 0.3333, 0.1691], ["Si", 0.6667, 0.6667, 0.1691], ["Si", 0.8333, 0.0, 0.1691], ["Si", 0.6667, 0.1667, 0.1691], ["Si", 0.8333, 0.5, 0.1691], ["Si", 0.0, 0.8333, 0.1691], ["Si", 0.0, 0.3333, 0.1691], ["C", 1.0, 0.5, 0.1831], ["C", 0.1667, 0.8333, 0.1831], ["C", 0.0, 0.0, 0.1831], ["C", 0.1667, 0.3333, 0.1831], ["C", 0.3333, 0.6667, 0.1831], ["C", 0.3333, 0.1667, 0.1831], ["C", 0.5, 0.5, 0.1831], ["C", 0.6667, 0.8333, 0.1831], ["C", 0.5, 1.0, 0.1831], ["C", 0.6667, 0.3333, 0.1831], ["C", 0.8333, 0.6667, 0.1831], ["C", 0.8333, 0.1667, 0.1831], ["Si", 1.0, 0.5, 0.2255], ["Si", 0.1667, 0.8333, 0.2255], ["Si", 0.0, 0.0, 0.2255], ["Si", 0.1667, 0.3333, 0.2255], ["Si", 0.3333, 0.6667, 0.2255], ["Si", 0.3333, 0.1667, 0.2255], ["Si", 0.5, 0.5, 0.2255], ["Si", 0.6667, 0.8333, 0.2255], ["Si", 0.5, 1.0, 0.2255], ["Si", 0.6667, 0.3333, 0.2255], ["Si", 0.8333, 0.6667, 0.2255], ["Si", 0.8333, 0.1667, 0.2255], ["C", 0.1667, 0.6667, 0.2396], ["C", 0.3333, 0.0, 0.2396], ["C", 0.1667, 0.1667, 0.2396], ["C", 0.3333, 0.5, 0.2396], ["C", 0.5, 0.8333, 0.2396], ["C", 0.5, 0.3333, 0.2396], ["C", 0.6667, 0.6667, 0.2396], ["C", 0.8333, 0.0, 0.2396], ["C", 0.6667, 0.1667, 0.2396], ["C", 0.8333, 0.5, 0.2396], ["C", 0.0, 0.8333, 0.2396], ["C", 0.0, 0.3333, 0.2396], ["H", 0.1667, 0.6667, 0.2636], ["H", 0.3333, 0.0, 0.2636], ["H", 0.1667, 0.1667, 0.2636], ["H", 0.3333, 0.5, 0.2636], ["H", 0.5, 0.8333, 0.2636], ["H", 0.5, 0.3333, 0.2636], ["H", 0.6667, 0.6667, 0.2636], ["H", 0.8333, 0.0, 0.2636], ["H", 0.6667, 0.1667, 0.2636], ["H", 0.8333, 0.5, 0.2636], ["H", 0.0, 0.8333, 0.2636], ["H", 0.0, 0.3333, 0.2636], ["O", 0.8204, 0.1509, 0.6505], ["O", 0.9888, 0.9969, 0.7502], ["O", 0.6608, 0.7399, 0.7926], ["Al", 0.5671, 0.6633, 0.6719], ["O", 0.1877, 0.0951, 0.9133], ["O", 0.9681, 0.7014, 0.8618], ["Ge", 0.0058, 0.8448, 0.6686], ["Al", 0.9974, 0.3472, 0.9367], ["O", 0.9108, 0.7922, 0.7049], ["Al", 0.4573, 0.4993, 0.7219], ["Ge", 0.8178, 0.1147, 0.6888], ["O", 0.8407, 0.6847, 0.9632], ["Al", 0.8169, 0.0018, 0.9388], ["Al", 0.6077, 0.4543, 0.8476], ["O", 0.3703, 0.6695, 0.9634], ["O", 0.2282, 0.9825, 0.8576], ["O", 0.5705, 0.5746, 0.8696], ["Al", 0.2747, 0.6282, 0.8957], ["Ge", 0.0582, 0.9052, 0.7308], ["Ge", 0.0726, 0.1288, 0.8927], ["O", 0.3438, 0.1644, 0.6504], ["O", 0.0787, 0.5448, 0.8334], ["O", 0.5199, 0.0667, 0.8463], ["Al", 0.3219, 0.4832, 0.9432], ["O", 0.386, 0.394, 0.9154], ["Al", 0.5195, 0.8457, 0.9439], ["O", 0.1773, 0.873, 0.9641], ["O", 0.4552, 0.1497, 0.6965], ["O", 0.6556, 0.8112, 0.6496], ["O", 0.3177, 0.5525, 0.8659], ["O", 0.5558, 0.4487, 0.8099], ["Ge", 0.1249, 0.827, 0.8786], ["O", 0.0894, 0.8013, 0.7557], ["Al", 0.8316, 0.4057, 0.6728], ["O", 0.717, 0.5194, 0.9145], ["O", 0.8595, 0.687, 0.6502], ["O", 0.2472, 0.7707, 0.8899], ["O", 0.4642, 0.1618, 0.801], ["O", 0.9849, 0.0244, 0.8604], ["O", 0.8929, 0.5414, 0.6999], ["O", 0.5558, 0.2342, 0.9139], ["O", 0.4669, 0.9885, 0.6504], ["O", 0.5426, 0.0548, 0.7407], ["O", 0.6396, 0.3072, 0.9641], ["O", 0.7891, 0.2762, 0.8073], ["Ge", 0.4905, 0.3263, 0.9393], ["Ge", 0.2797, 0.6443, 0.6873], ["Al", 0.9247, 0.5579, 0.8378], ["O", 0.3391, 0.3507, 0.6986], ["O", 0.2799, 0.4419, 0.8106], ["O", 0.8309, 0.1654, 0.9634], ["Ge", 0.6617, 0.5843, 0.7834], ["O", 0.9782, 0.4753, 0.6492], ["Al", 0.4673, 0.3098, 0.6761], ["O", 0.3473, 0.183, 0.9621], ["O", 0.6375, 0.6299, 0.7049], ["O", 0.6128, 0.9746, 0.8039], ["O", 0.9974, 0.9856, 0.6501], ["O", 0.4826, 0.4777, 0.9637], ["O", 0.1648, 0.9619, 0.6971], ["O", 0.4448, 0.3036, 0.8596], ["Al", 0.9565, 0.6416, 0.772], ["Al", 0.6642, 0.1648, 0.9382], ["O", 0.2219, 0.2755, 0.7599], ["O", 0.791, 0.6164, 0.7529], ["Ge", 0.6084, 0.224, 0.7217], ["O", 0.9819, 0.9907, 0.9615], ["O", 0.1471, 0.4787, 0.6998], ["O", 0.5084, 0.9958, 0.9634], ["O", 0.3308, 0.6637, 0.6498], ["Al", 0.1186, 0.9625, 0.941], ["O", 0.6648, 0.349, 0.6516], ["Ge", 0.8613, 0.3295, 0.7703], ["O", 0.6576, 0.0008, 0.9223], ["Ge", 0.0391, 0.1665, 0.7661], ["O", 0.4333, 0.6372, 0.6999], ["O", 0.9934, 0.4728, 0.9627], ["O", 0.4898, 0.4837, 0.76], ["Ge", 0.77, 0.5849, 0.7132], ["O", 0.6764, 0.9491, 0.7029], ["O", 0.1659, 0.8478, 0.6504], ["Al", 0.5328, 0.7945, 0.7884], ["O", 0.6734, 0.8552, 0.9643], ["O", 0.8508, 0.604, 0.8052], ["O", 0.9877, 0.1439, 0.8047], ["O", 0.7075, 0.3216, 0.7538], ["O", 0.2584, 0.1805, 0.8158], ["Ge", 0.5127, 0.8967, 0.7233], ["O", 0.4755, 0.7753, 0.7518], ["Al", 0.2493, 0.5637, 0.8292], ["Ge", 0.6148, 0.7417, 0.8876], ["O", 0.1763, 0.4794, 0.919], ["O", 0.9986, 0.5059, 0.7683], ["O", 0.4635, 0.7074, 0.9128], ["O", 0.9089, 0.2109, 0.7537], ["O", 0.3445, 0.8286, 0.7003], ["Al", 0.7305, 0.3803, 0.898], ["O", 0.1774, 0.2766, 0.8673], ["O", 0.7628, 0.2475, 0.6979], ["O", 0.1705, 0.3287, 0.6495], ["O", 0.7535, 0.4284, 0.8583], ["O", 0.8272, 0.3106, 0.9167], ["Al", 0.3746, 0.1286, 0.8386], ["O", 0.5096, 0.4949, 0.6514], ["O", 0.7662, 0.8127, 0.9123], ["O", 0.6249, 0.8655, 0.8626], ["O", 0.994, 0.1712, 0.6991], ["O", 0.6066, 0.3939, 0.7089], ["O", 0.0249, 0.8178, 0.9138], ["Al", 0.1595, 0.3231, 0.6876], ["Ge", 0.608, 0.1384, 0.8091], ["Al", 0.5166, 0.8997, 0.8402], ["O", 0.9623, 0.1576, 0.9175], ["Al", 0.8373, 0.6955, 0.9248], ["O", 0.1669, 0.3464, 0.9639], ["Ge", 0.101, 0.1551, 0.8333], ["Al", 0.3514, 0.3565, 0.7901], ["O", 0.3966, 0.7431, 0.8185], ["Al", 0.3693, 0.4134, 0.875], ["Al", 0.335, 0.9955, 0.6738]]}, "definitions": "The barrier for holes is the channel's valence edge less the insulator's, and that for electrons is the insulator's conduction edge less the channel's. By our own rule, the glass's valence edge passes over one filled level for every 20 anions, which in oxides usually puts it 0.2 to 0.7 eV under the highest, and with nitrogen can put it further. Its conduction edge passes over up to as many empty levels that are spread over fewer than ten atoms.", "run_times": ["r²SCAN and HSE06 on the channel's crystal (8 atoms): 8 s on 16 vCPUs (Intel Xeon).", "melt, quench and vibrations of the glass with PET-MAD, 6 runs (116 atoms): 2,377 to 3,209 s each on 4 vCPUs (AMD EPYC).", "r²SCAN relaxation of the glass in the DFT code, 6 runs (116 atoms): 170 to 387 s each on 16 vCPUs (AMD EPYC, Intel Xeon).", "levels of the glass in the DFT code, once with HSE06 and twice with dielectric-dependent PBE0, 6 runs (116 atoms): 204 to 743 s each on 16 vCPUs (AMD EPYC, Intel Xeon).", "melt and quench of the insulator on the channel with PET-MAD, 10 runs (288 atoms): 1,035 to 1,558 s each on 16 vCPUs (AMD EPYC).", "r²SCAN relaxation of the stack in the DFT code, 10 runs (384 atoms): 183 to 391 s each on 16 vCPUs (AMD EPYC, Intel Xeon)."]}